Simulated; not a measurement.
{"formula": "Pr3NS3", "space_group": "Pnma", "property": "Bader charges", "method": {"name": "r²SCAN, with Bader's analysis of the density", "program": "our DFT code", "known_error": "In our tests on ten compounds of lanthanides with 4f in the core, our DFT code's charge on the lanthanide was 0.03 to 0.08 e higher than VASP's, and no other element's differed by more."}, "notes": ["Sites are numbered by element in the order of the structure's list, and are given only where an element's atoms differ by 0.05 e or more.", "A Bader charge is not an oxidation state: in a salt it's usually smaller, and in an alloy it also counts how the atoms share the space.", "Our own script averages the atoms' charges, and gives any maximum of the density on a bond between two like atoms of a non-metal or metalloid to those atoms.", "The remaining notes are on the crystal's structure and ground state.", "Pr is calculated as trivalent, with its 4f electrons held in the core, so their moment and levels are left out. Its PAW file is pslibrary's, regenerated with an added f projector that was set by agreement with VASP.", "The gap in r²SCAN is typically 20 to 30% too narrow, by our tests."], "structure": {"cell": {"a": 12.35, "b": 4.074, "c": 13.266}, "sites": [["Pr", "4c", 0.0417, 0.25, 0.1489], ["Pr", "4c", 0.0823, 0.25, 0.6276], ["Pr", "4c", 0.2215, 0.25, 0.8664], ["N", "4c", 0.0456, 0.25, 0.7979], ["S", "4c", 0.0825, 0.25, 0.3931], ["S", "4c", 0.2705, 0.25, 0.1974], ["S", "4c", 0.3615, 0.25, 0.4958]], "relaxed_in": "r²SCAN", "starting_structure": "a calculated one from the Materials Project"}, "values": {"mean_charges_e": {"Pr": 1.95, "N": -1.72, "S": -1.38}, "charges_of_unlike_sites_e": {"S1": -1.41, "S2": -1.37, "S3": -1.36}, "mean_basin_volumes_Å3": {"Pr": 20.0, "N": 16.6, "S": 30.1}}, "ground_state": {"method": "r²SCAN", "program": "our DFT code", "energy_above_hull_meV_per_atom": 0, "magnetic_order_without_4f_moments": "none"}, "run_times": {"this_property": ["Our DFT code, r²SCAN single point with Bader charges (28 atoms, 81 k-points): 22 s on 16 vCPUs (AMD EPYC)."]}}